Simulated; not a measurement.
{"formula": "Ba2PaAmO6", "space_group": "R-3m", "property": "altermagnetism and spin splitting", "method": {"name": "r²SCAN", "program": "dft", "known_error": "Its classing of a given order agreed with a second analysis for all 137 antiferromagnets in our tests, so it is as sure as the calculated order and structure."}, "notes": ["In the calculated order, spins are opposed in all of the Am–Am pairs at 6.30 Å and in none at 6.34 Å. The real crystal's pattern can be another.", "The values leave out spin–orbit coupling.", "The remaining notes are on the crystal's structure and ground state.", "Nearly all the compounds of Am from which the hull is built are copies of like elements' compounds, so a missing competing phase is likelier than usual.", "Few compounds of Pa have been made, so a missing competing phase is likelier than usual.", "A partly filled 5f shell has several states in r²SCAN, and a calculation can end in one that is up to 0.1 eV per atom above the lowest, with another gap and another ranking of the magnetic orders. An order of the 5f electrons can distort a crystal far more here than it really does: in our tests it strained a cubic one by 3.5%. In our tests against measurement, r²SCAN bound trivalent americium too weakly, by about 0.8 eV for each Am atom, and tetravalent by 0.4. So it can make americium divalent where it really isn't.", "The moments on americium are the spins alone, without the orbital moment. In trivalent americium, the usual kind, the orbital moment cancels the spin, so americium may really have no moment.", "r²SCAN puts the filled 5f levels of americium too high and the empty ones too low, so the real gap may be much wider than r²SCAN's, as it was by 1.5 to 2 eV in our tests of three dioxides.", "The ground state's two gaps alone don't show whether spin–orbit coupling has inverted the bands.", "With spin–orbit coupling a gap in r²SCAN is usually too narrow, unless the bands are inverted, so it needn't be nearer the real one than the gap without.", "r²SCAN can choose the wrong magnetic order, or give one to a crystal that really has none."], "structure": {"cell": {"a": 6.344, "c": 15.379}, "sites": [["Ba", "6c", 0, 0, 0.2401], ["Pa", "3a", 0, 0, 0], ["Am", "3b", 0, 0, 0.5], ["O", "18h", 0.1572, 0.8428, 0.0853]], "relaxed_in": "r²SCAN", "starting_structure": "a guess, made by putting other elements into another crystal's structure, with its cell estimated from like compounds, by learned potentials and a fit to DFT's volumes"}, "values": {"is_altermagnet": false, "largest_spin_moment_within_a_sphere_μB": 5.32}, "ground_state": {"method": "r²SCAN", "program": "dft", "energy_above_hull_meV_per_atom": 29, "magnetic_order": "antiferromagnetic"}, "notes_on_the_results": {"notes": ["It isn't an altermagnet, since a translation takes one spin's atoms to the other's, which makes the two spins' bands the same at every k-point. None of the orders that were searched is one.", "The remaining notes are on the crystal's structure and ground state.", "The crystal's relaxation began in space group Fm-3m with 10 atoms in the primitive cell, and didn't keep that symmetry."]}}